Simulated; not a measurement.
{"formula": "Ti2PdCu3Al2", "space_group": "P-4m2", "property": "relaxed structure and formation energy", "method": {"name": "r²SCAN", "program": "dft", "known_error": "On alloys and other crystals with few anions or none in our tests, it missed measured formation enthalpies by 0.05 eV per atom and volumes by 1.5% on average. Its competing phases and elements may have used one too. Put on one zero, their energies agreed within 0.13 meV per atom in nine of ten, but about one magnetic run in fifty ended in another state."}, "notes": ["A learned potential took the relaxation's first steps, and DFT finished it. No distortion of lower symmetry was looked for, except any that an order of spins or orbitals brings, so the crystal may be unstable against one.", "The hull is built from a list of measured and predicted phases of these elements, in the same method. Most of those were relaxed by a learned potential and then loosely by DFT, which in a few left the potential's cell as it was.", "In our tests the cohesive energies of 22 transition metals missed by 0.4 eV per atom on average, and a compound carries its elements' errors in proportion.", "The states at the Fermi level are averaged over about 0.1 eV.", "A label such as Cu1 counts that element's sites, in the structure's order.", "The formation energy is relative to ω-Ti (lower in r²SCAN than its usual form), fcc Pd (ferromagnetic in r²SCAN, unlike the real metal; the moments lower that metal by about 10 meV per Pd atom), fcc Cu and fcc Al.", "Our list of phases has no other structure of this formula, so none was compared."], "structure": {"cell": {"a": 4.268, "c": 6.064}, "sites": [["Ti", "2g", 0, 0.5, 0.2577], ["Pd", "1a", 0, 0, 0], ["Cu", "1b", 0.5, 0.5, 0], ["Cu", "1c", 0.5, 0.5, 0.5], ["Cu", "1d", 0, 0, 0.5], ["Al", "2g", 0, 0.5, 0.7454]], "relaxed_in": "r²SCAN", "before_relaxation": {"source": "a calculated one from the Open Quantum Materials Database", "space_group": "P-4m2", "cell": {"a": 4.278, "c": 6.105}, "sites": [["Ti", "2g", 0, 0.5, 0.258], ["Pd", "1a", 0, 0, 0], ["Cu", "1b", 0.5, 0.5, 0], ["Cu", "1c", 0.5, 0.5, 0.5], ["Cu", "1d", 0, 0, 0.5], ["Al", "2g", 0, 0.5, 0.7466]]}}, "values": {"formation_energy_eV_per_atom": -0.457, "energy_above_hull_meV_per_atom": 0, "cohesive_energy_eV_per_atom": 4.5, "band_gap_eV": 0.0, "states_at_fermi_level_per_eV_per_atom": 0.3, "unenhanced_sommerfeld_coefficient_mJ_per_K2_per_mol_of_atoms": 0.71, "density_g_per_cm3": 6.72, "volume_Å3_per_atom": 13.81, "magnetic_order": "none", "dimensions_of_bonding": 3, "is_polar": false, "nearest_neighbours_Å": {"Ti–Cu": 2.59, "Cu–Al": 2.6, "Pd–Al": 2.63}, "neighbours": {"Ti": "6 Cu (4 at 2.59 and 2 at 2.64 Å), 2 Pd at 2.64 Å and 6 Al (1 at 2.96, 4 at 3.02 and 1 at 3.11 Å)", "Pd": "4 Al at 2.63 Å, 4 Ti at 2.64 Å and 6 Cu (4 at 3.02 and 2 at 3.03 Å)", "Cu1": "4 Al at 2.63 Å, 4 Ti at 2.64 Å, 4 Pd at 3.02 Å and 2 Cu at 3.03 Å", "Cu2": "4 Ti at 2.59 Å, 4 Al at 2.60 Å and 6 Cu (4 at 3.02 and 2 at 3.03 Å)", "Cu3": "4 Ti at 2.59 Å, 4 Al at 2.60 Å, 4 Cu at 3.02 Å and 2 Pd at 3.03 Å", "Al": "6 Cu (4 at 2.60 and 2 at 2.63 Å), 2 Pd at 2.63 Å and 6 Ti (1 at 2.96, 4 at 3.02 and 1 at 3.11 Å)"}, "lowest_mixture_of_other_formulas": [{"formula": "Cu2TiAl", "space_group": "Fm-3m", "share_of_atoms": 0.5, "formation_energy_eV_per_atom": -0.337, "structure_is_from": "the Materials Project"}, {"formula": "TiPdCuAl", "space_group": "F-43m", "share_of_atoms": 0.5, "formation_energy_eV_per_atom": -0.569, "structure_is_from": "OQMD"}], "energy_above_that_mixture_meV_per_atom": -4}, "notes_on_the_results": {"notes": ["The relaxed crystal is itself among the listed phases, one from OQMD.", "No lower state came from starting with parallel or opposed spins."]}, "run_times": {"relaxation_and_ground_state": ["The learned potential PET-MAD, first guess at the structure, which DFT may not use (8 atoms): 13 s on 4 vCPUs (AMD EPYC).", "r²SCAN single point, 11 runs: from 6 s (8 atoms, 256 k-points, light settings) to 34 s (16 atoms, 128 k-points, spin-polarised, light settings) on 4 vCPUs (AMD EPYC), summing to 3.3 min.", "r²SCAN relaxation (8 atoms, 360 k-points, 5 steps): 12 s on 4 vCPUs (AMD EPYC).", "r²SCAN single point with band energies (8 atoms, 392 k-points, bands at 193 k-points): 17 s on 4 vCPUs (AMD EPYC).", "Together these used 16 vCPU-minutes."]}}